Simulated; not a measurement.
{"formula": "Co(NH3)2Cl2", "space_group": "C2/m", "property": "band gap", "method": {"name": "HSE06, without phonons or spin–orbit coupling", "program": "dft", "known_error": "In our tests on 44 magnetic insulators of 3d metals, HSE06 missed the measured gap, mostly an edge of absorption, by 0.7 eV on average, and was usually too wide."}, "notes": ["Whether the gap is direct is judged in the zone of the magnetic cell, which is twice as large as the crystal's primitive cell and folds its bands.", "Excitations within a partly filled d shell can absorb light far below this gap.", "The remaining notes are on the crystal's structure and ground state.", "r²SCAN+U+rVV10 can choose the wrong magnetic order, or give one to a crystal that really has none.", "With a U, an order of the d orbitals can distort a crystal far more than it really does."], "caution": "The crystal's structure or ground state is in some doubt; see the notes after the results.", "structure": {"cell": {"a": 11.181, "b": 7.393, "c": 7.931, "beta": 134.55}, "sites": [["Co", "4i", 0.2461, 0, 0.495], ["N", "4i", 0.2326, 0, 0.22], ["N", "4i", 0.2352, 0, 0.747], ["H", "4i", 0.3471, 0, 0.276], ["H", "4i", 0.3502, 0, 0.9168], ["H", "8j", 0.1691, 0.1094, 0.1118], ["H", "8j", 0.1721, 0.1094, 0.7304], ["Cl", "8j", 0.0342, 0.259, 0.2827]], "relaxed_in": "r²SCAN+U+rVV10 (U = 2.3 eV on Co)", "starting_structure": "a measured one, of the deuterated compound, from the Crystallography Open Database"}, "values": {"band_gap_eV": 4.43, "gap_type": "indirect", "least_direct_gap_eV": 4.49, "sizes_of_the_largest_moments_within_atomic_spheres_μB": {"Co": 2.59}}, "ground_state": {"method": "r²SCAN+U+rVV10", "program": "dft", "energy_above_hull_meV_per_atom": 0, "band_gap_eV": 3.3, "magnetic_order": "antiferromagnetic"}, "notes_on_the_results": {"notes": ["The remaining notes are on the crystal's structure and ground state.", "The crystal's structure is within 0.1 Å of space group Imma.", "The crystal's relaxation began in space group Imma with 22 atoms in the primitive cell, and didn't keep that symmetry.", "The lowest calculated mixture of competing phases rests on the fitted energy of Co, with which that metal's compounds are usually off by 0.1 eV for each of its atoms, and seldom by over 0.3. Alloys and other metal-rich compounds of Co are left out in r²SCAN+U+rVV10, and one of them might lower the mixture."]}, "run_times": {"this_property": ["HSE06 single point with band energies (44 atoms, 16 k-points, bands at 6 k-points, spin-polarised): 83 s on 16 vCPUs (AMD EPYC)."]}}